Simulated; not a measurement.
{"formula": "BaPd2P2", "space_group": "P4/mmm", "property": "Seebeck coefficient against doping and temperature", "of": {"carriers": "holes"}, "method": {"name": "Boltzmann equation at a constant relaxation time, on HSE06's bands with spin–orbit coupling, as our own script fitted them to its levels and r²SCAN's", "program": "The DFT code and BoltzTraP2 26.3.1", "known_error": "In our tests on five undoped semimetals at 300 K, it had the wrong sign in two, and missed the measured coefficients by 8 to 79 μV/K, while it gave another, Fe₂VAl, a false gap of about 1 eV. In later tests with the DFT code on ScAs and WSi₂, whose bands overlap by over 1 eV, it had the right signs, and missed their small coefficients by up to 7 μV/K. Our only test on a doped crystal whose bands overlap by over 0.1 eV in r²SCAN was Cu₃SbSe₄, which is really a semiconductor, and there it missed measured coefficients by up to 370 μV/K."}, "notes": ["Each mass is that of one parabolic band with as many holes and the same conductivity or Seebeck coefficient. Those are of the holes alone, and count the undoped crystal's own among them. The Seebeck mass is null where no such band was found.", "The values without an axis are for grains of all orientations side by side.", "While one sign of carrier conducts, the coefficient depends on how the relaxation time changes with energy, and not on its length. The second set of values has scattering in proportion to the density of states, which in doped crystals missed measurements by more, nearly always falling short, and sometimes had the wrong sign. Among undoped semimetals it had the measured sign in CoSi, NbP, NbAs, TaAs and ScAs, but on r²SCAN's bands not in Fe₂VAl.", "Doping only moves the Fermi level in the static crystal's bands, which is crude at 10²¹ per cm³. Phonon drag and polarons are left out, and whether the crystal can be so doped or so heated isn't calculated."], "caution": "Some of these results are doubtful; see the notes after them.", "values": {"seebeck_coefficient_microvolt_per_K": null}, "structure": {"cell": {"a": 4.277, "c": 5.727}, "sites": [["Ba", "1a", 0, 0, 0], ["Pd", "2e", 0, 0.5, 0.5], ["P", "2h", 0.5, 0.5, 0.2931]], "relaxed_in": "r²SCAN", "starting_structure": "a calculated one from the Materials Project"}, "ground_state": {"method": "r²SCAN", "program": "dft", "energy_above_hull_meV_per_atom": 0, "magnetic_order": "none"}, "notes_on_the_results": {"notes": ["The fit to HSE06's levels misses by more than our check allows. So the figures are only a guide, and aren't counted as this crystal's values.", "The bands are r²SCAN's, corrected by a fit to HSE06's own levels at 102 k-points. Near the edges the fit misses a point that is left out of it by about 47 meV, on average.", "The bands have an overlap of 2.81 eV, against an overlap of 2.16 eV in r²SCAN with spin–orbit coupling. A narrow gap or an overlap can change much with the method, and these results with it.", "Within 0.3 eV of their top, the valence bands have maxima at a point near k = (0.1, 0.1, 0) (4 valleys). Here k is in the reciprocal axes of the conventional cell. Near the conduction band's bottom the fit misses one of HSE06's own levels by 69 meV. Valleys with a barrier of under 15 meV between them count as one.", "BoltzTraP2 interpolated the bands from 782 k-points that symmetry leaves distinct, and misses further points in and around the overlap by about 10 meV.", "If the real crystal has a gap, even HSE06 may leave it too narrow or closed, since the structure was relaxed without one, which can move the bonds that set it.", "The undoped crystal's own electrons and holes change the coefficient by 10 μV/K or more up to 10²¹ per cm³ at 300 K, up to 10²¹ at 600 K and up to 10²¹ at 900 K, and the second set's often at heavier doping and lower temperature too. Those values, of which some even have their sign reversed, hang on the overlap, and on giving electrons and holes the same relaxation time.", "The undoped values hang on the overlap, and the coefficient above all on the assumption that electrons and holes have the same relaxation time.", "The highest power factor is sought among the dopings of 10¹⁷ to 10²¹ per cm³ that give the coefficient the carriers' own sign, and leave the Fermi level within 0.5 eV of the overlap. At 600 and 900 K it is still rising at one of those limits. At 300, 600 and 900 K its coefficient is under 100 μV/K in size, so the carriers' own conduction of heat would leave a poor thermoelectric.", "The remaining notes are on the crystal's structure and ground state.", "Learned potentials relaxed some other structures of this formula and put them higher, and DFT didn't calculate them, so one may still be lower."]}, "run_times": {"this_property": ["r²SCAN+SOC single point with band energies, 10 runs (5 atoms, 490 k-points): from 12 s (bands at 130 k-points) to 18 s (bands at 158 k-points) on 16 vCPUs (AMD EPYC), summing to 2.5 min.", "Gaussian-process model of a hybrid's correction to the bands, 5 runs: 1 to 2 s each on 4 vCPUs (AMD EPYC), summing to 7 s.", "HSE06+SOC single point with band energies, 4 runs (5 atoms, 64 k-points, light settings): from 4.2 min (bands at 20 k-points) to 5.6 min (bands at 27 k-points) on 16 vCPUs (AMD EPYC), summing to 19 min.", "BoltzTraP2, band interpolation and Boltzmann transport (5 atoms, 8 bands, 782 irreducible k-points): 29 s on 4 vCPUs (AMD EPYC).", "BoltzTraP2, band interpolation and search for valleys (5 atoms, 8 bands, 782 irreducible k-points): 23 s on 4 vCPUs (AMD EPYC).", "Together these used 5.8 vCPU-hours."]}}